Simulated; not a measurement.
{"formula": "Co3Ni7", "space_group": "C2/m", "property": "Bader charges", "method": {"name": "r²SCAN, with Bader's analysis of the density", "program": "our DFT code", "known_error": "In our tests on over 100 crystals, our DFT code's and VASP's mean charges of an element differed by 0.01 e in the median, and by about 0.3 e at most, in perchlorates, where our DFT code's match a calculation with all the electrons."}, "notes": ["A Bader charge is not an oxidation state: in a salt it's usually smaller, and in an alloy it also counts how the atoms share the space.", "Our own script averages the atoms' charges, and gives any maximum of the density on a bond between two like atoms of a non-metal or metalloid to those atoms.", "Electrons between the atoms, as in an electride, count as an atom's unless the density has a maximum there.", "The remaining notes are on the crystal's structure and ground state.", "r²SCAN puts the magnetic metals Cr, Fe and Co too low in energy beside many of their compounds, so one that has been made can seem unstable, most of all where that element is among its competing phases.", "r²SCAN can give a metal moments that are too large, or that the real one lacks, and can choose the wrong order."], "structure": {"cell": {"a": 12.503, "b": 3.484, "c": 4.932, "beta": 99.43}, "sites": [["Co", "2a", 0, 0, 0], ["Co", "4i", 0.2034, 0, 0.5995], ["Ni", "2c", 0, 0, 0.5], ["Ni", "4i", 0.1989, 0, 0.0984], ["Ni", "4i", 0.4002, 0, 0.7001], ["Ni", "4i", 0.401, 0, 0.2025]], "relaxed_in": "r²SCAN", "starting_structure": "a calculated one from the Alexandria database"}, "values": {"mean_charges_e": {"Co": 0.19, "Ni": -0.08}, "mean_basin_volumes_Å3": {"Co": 10.3, "Ni": 10.7}}, "ground_state": {"method": "r²SCAN", "program": "our DFT code", "energy_above_hull_meV_per_atom": 18, "magnetic_order": "ferromagnetic"}, "run_times": {"this_property": ["Our DFT code, r²SCAN single point with Bader charges (10 atoms, 864 k-points, spin-polarised): 2.4 min on 16 vCPUs (AMD EPYC)."]}}